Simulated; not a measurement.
{"formula": "Ba(IO3)2·H2O", "space_group": "C2/c", "property": "the thermal expansion, the Grüneisen parameter, and the volume and bulk modulus when warm", "method": {"name": "quasi-harmonic phonons, starting from the crystal as relaxed in r²SCAN", "program": "The DFT code; the learned potential PET-OMAD; the learned potential PET-MAD; the learned potential PET-OMat", "settings": {"functional": "PBEsol", "axes": false}, "run_in": "PBEsol", "in_general": "Phonons at a few wavevectors are calculated with the crystal pulled and pushed, after relaxing it in the chosen functional. Grüneisen's relation gives the expansion, at the volume of 0 K. Further anharmonicity and magnetic disorder are left out. For 50 simple crystals at 300 K, PBEsol and r²SCAN were typically 5–10% off measurement, and one time in ten a quarter off (Adachi, 2009; Corruccini and Gniewek, 1961; others). The DFT code gives the forces and stresses. Our own scripts take the compliance and the phonons by finite differences, and sum over the modes. Learned potentials, on structures that they relaxed, usually guide the choice of wavevectors and swelling."}, "values": {"mean_linear_thermal_expansion_at_300_K_by_PBEsol_in_10⁻⁶/K": null, "mean_linear_thermal_expansion_from_300_to_1000_K_by_PBEsol_in_10⁻⁶/K": null, "mean_Grüneisen_parameter_at_300_K_by_PBEsol": null, "thermal_pressure_coefficient_at_300_K_by_PBEsol_in_MPa/K": null, "Reuss_bulk_modulus_at_300_K_by_PBEsol_in_GPa": null, "heat_capacity_at_constant_pressure_at_300_K_by_PBEsol_in_J/(K·mol_of_atoms)": null, "volume_at_300_K_with_vibrations_by_PBEsol_in_Å³_per_atom": null, "mean_linear_thermal_expansion_at_300_K_in_the_full_quasi-harmonic_approximation_by_PBEsol_in_10⁻⁶/K": null, "share_of_the_positive_part_of_the_expansion_at_300_K_that_modes_with_a_negative_Grüneisen_parameter_cancel_by_PBEsol_in_%": null}, "structure": {"cell": {"a": 13.22, "b": 8.024, "c": 9.031, "beta": 131.3}, "sites": [["Ba", "4e", 0, 0.14, 0.25], ["H", "8f", 0.033, 0.2647, 0.8625], ["I", "8f", 0.1861, 0.4641, 0.6961], ["O", "4e", 0, 0.8045, 0.25], ["O", "8f", 0.0871, 0.3444, 0.0926], ["O", "8f", 0.1467, 0.0493, 0.6335], ["O", "8f", 0.1847, 0.4076, 0.5007]], "relaxed_in": "r²SCAN", "starting_structure": "a measured one from the Crystallography Open Database"}, "notes_on_the_results": {"notes": ["Thermal expansion, quasi-harmonic to first order, in the DFT code with PBEsol, after relaxing the crystal again in that method, to 14.56 Å³ per atom. The expansion isn't settled, since at the volume that the crystal has at rest there is an imaginary mode of 19i cm⁻¹ at q = (0, 0, 1/2), which has 74% of its kinetic energy on O. The energy's lowest curvature along any of the modes is −0.024 eV/Å², which here the atoms' finite shifts or the k-points could feign, so whether the crystal is unstable isn't known. Here q is in the reciprocal axes of the conventional cell."]}, "run_times": {"this_calculation": ["PBEsol single point, 47 runs (24 atoms): from 7 s (3×3×3 k-mesh) to 13 s (4×4×4 k-mesh) on 4 vCPUs (AMD EPYC), summing to 7.6 min.", "PBEsol single point, 42 runs: from 5 s (24 atoms, 5×5×5 k-mesh) to 26 s (48 atoms, 18 k-points) on 16 vCPUs, summing to 9.4 min.", "PBEsol relaxation (24 atoms, 3×3×3 k-mesh, 8 steps): 6 s on 16 vCPUs (AMD EPYC).", "The learned potential PET-OMAD, relaxation, and quasi-harmonic phonons in supercells (24-atom unit cell): 2.8 min on 4 vCPUs (AMD EPYC).", "The learned potential PET-MAD, relaxation, and quasi-harmonic phonons in supercells (24-atom unit cell): 4.4 min on 4 vCPUs (AMD EPYC).", "The learned potential PET-OMat, relaxation, and quasi-harmonic phonons in supercells (24-atom unit cell): 2.9 min on 4 vCPUs (AMD EPYC).", "The learned potential PET-MAD, search for soft phonons and shears in small supercells, with nothing relaxed (24-atom unit cell, 6 irreducible q-points): 94 s on 4 vCPUs (AMD EPYC).", "The learned potential PET-OMat, search for soft phonons and shears in small supercells, with nothing relaxed (24-atom unit cell, 6 irreducible q-points): 78 s on 4 vCPUs (AMD EPYC).", "Together these used 3.9 vCPU-hours."]}}